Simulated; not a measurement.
{"formula": "CaY2S4", "space_group": "Pnma", "property": "point defect", "of": {"defect": "interstitial H"}, "method": {"name": "HSE06 supercell at one k-point, with the atoms held where r²SCAN left them after a search in PBEsol, and corrected for its size", "program": "VASP 6.6.1, with our DFT code for the band gap and the permittivities, and pydefect 0.10.1 for the correction", "known_error": "Hydrogen's levels were 0.09 eV from measured ones on average in eight semiconductors."}, "notes": ["Charges from +1 to −1 were calculated, in a supercell of 84 atoms whose images lie 11.7 Å apart. There, at one mean-value k-point, away from Γ, VASP relaxed eleven defect structures with PBEsol, and then, with r²SCAN, the best at each charge that the defect held. A relaxation stops, often at its first step in the second functional, once it is predicted to gain under 4 meV more in the first or 8 meV in the second, and that gain is counted. One that runs out of steps may have up to 50 meV left. The size correction (after Kumagai and Oba) uses a static permittivity of 14.3 to 15.5 by axis.", "Only its likeliest places were calculated, so a lower one may have been missed. Only the nearest neighbours are listed, so longer bonds may be left out.", "The remaining notes are on the crystal's structure and ground state.", "The gap in r²SCAN is typically 20 to 30% too narrow, by our tests."], "caution": "Some of these results are doubtful; see the notes after them.", "structure": {"cell": {"a": 12.997, "b": 3.898, "c": 13.133}, "sites": [["Ca", "4c", 0.1298, 0.25, 0.0819], ["Y", "4c", 0.3541, 0.25, 0.2967], ["Y", "4c", 0.3917, 0.25, 0.9168], ["S", "4c", 0.0288, 0.25, 0.8824], ["S", "4c", 0.2442, 0.25, 0.4744], ["S", "4c", 0.2821, 0.25, 0.737], ["S", "4c", 0.4672, 0.25, 0.1173]], "relaxed_in": "r²SCAN", "starting_structure": "a calculated one from the Materials Project"}, "values": {"host_band_gap_eV": 2.47, "stable_charges": [1, -1], "transition_levels": [{"charges": "+1/-1", "above_valence_band_eV": 1.95, "below_conduction_band_eV": 0.51}]}, "ground_state": {"method": "r²SCAN", "program": "our DFT code", "energy_above_hull_meV_per_atom": 0, "magnetic_order": "none"}, "notes_on_the_results": {"notes": ["VASP then ran HSE06 on three of the defect's structures and on the perfect cell, with the atoms held. Those are the states that were stable in r²SCAN or might become so, and the hybrid hasn't tested any other charge. The valence-band top is the perfect cell's highest level, moved by r²SCAN's step from its k-point to the true top, and the gap of 2.5 eV is HSE06's by our DFT code.", "As the Fermi level rises through the gap, the defect's charge goes from +1 to −1. (+1/−1) lies 1.95 eV above the valence-band top and 0.51 eV below the conduction-band bottom. It takes more than one electron at once (negative U), and there the charge 0 lies 0.48 eV higher by a hydrogen-like estimate.", "Counting from the valence-band top, the study from r²SCAN's energies, in the same gap, has (+1/−1) at 1.90 eV.", "At a charge of +1, it has 1 S at 1.36 Å. At a charge of −1, it has 2 Y at 2.15 Å and 1 S at 2.58 Å.", "HSE06 often makes so wide a gap too narrow, by a few tenths of an eV or, in the widest, by over 2 eV, so levels may lie further from one edge or both than is given, and one just inside the true gap may be missed.", "The remaining notes are on the crystal's structure and ground state.", "Learned potentials relaxed some other structures of this formula and put them higher, and DFT didn't calculate them, so one may still be lower."]}, "run_times": {"this_property": ["Our DFT code, r²SCAN single point (28 atoms, 20 k-points): 20 s on 4 vCPUs (AMD EPYC).", "Our DFT code, HSE06 single point (28 atoms, 24 k-points): 3.9 min on 32 vCPUs (AMD EPYC).", "Our DFT code, r²SCAN single point with band energies (28 atoms, 32 k-points, bands at 4 k-points): 10 s on 16 vCPUs (AMD EPYC).", "Our DFT code, r²SCAN DFPT Γ-point phonons, permittivity and Born charges with their ground state (28 atoms, 24 k-points, further k-points of its own for the field's response): 3.6 min on 16 vCPUs (AMD EPYC).", "pydefect, finite-size charge corrections, 13 runs: 2 to 4 s each on 4 vCPUs, summing to 28 s.", "Its runs, timed or not, include those on the perfect crystal, and the semilocal search for the defect's structures."]}}